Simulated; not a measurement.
{"formula": "AgIn3Sn2", "space_group": "Cmmm", "property": "optical response and colour of a metal", "method": {"name": "r²SCAN", "program": "dft", "known_error": "In our tests on 21 metals, its reflectance near 633 nm missed the measured one by 4 percentage points in the median, but by 19 to 28 in copper, TiN and AuAl₂, and in an earlier test by 38 in VN."}, "notes": ["The spectrum is that of independent particles, without local fields or spin–orbit coupling. The free electrons' damping isn't calculated, but taken as 0.1 eV. The transitions between bands are smeared by 0.1 eV, and their lifetimes, which would smooth peaks and dips, are left out.", "A reflectance is a flat surface's at normal incidence, and the colour is that of its mirror reflection in daylight. They and ε are means over polarisations. The film is free-standing and has that mean ε, and the sunlight is AM1.5G. The sphere is far smaller than the wavelength, and a value for a range is a mean over photon energy.", "The lowest plasmon is taken as the first energy at which ε₁ rises through zero with an ε₂ under 2, or under 5 if that zero is sharp. The strongest peak of energy loss can lie far higher. Over 8 eV ε₁ often grazes zero, so the plasmon can be many eV wide, and another zero could have counted. Its energy hasn't been tested against measurement.", "The remaining notes are on the crystal's structure and ground state.", "r²SCAN puts grey tin, the reference for Sn, about 0.1 eV per atom too far below white tin, the metal (against the real difference in Mehl et al., arXiv:2010.07168). So a metal's formation energy can be about 0.1 eV too high for each Sn atom, as our fit to measured intermetallics also finds, with a wide scatter. That changes its energy above the hull only where elemental Sn is a competing phase."], "structure": {"cell": {"a": 5.319, "b": 17.003, "c": 3.36}, "sites": [["Ag", "2a", 0, 0, 0], ["In", "2c", 0.5, 0, 0.5], ["In", "4i", 0, 0.3138, 0], ["Sn", "4j", 0, 0.1406, 0.5]], "relaxed_in": "r²SCAN", "starting_structure": "a calculated one from the Alexandria database"}, "values": {"unscreened_plasma_energy_of_free_electrons_eV": 7.69, "least_unscreened_plasma_energy_over_polarisations_eV": 5.75, "polarisation_of_plasmon_and_onset": "along a", "lowest_plasmon_eV": 11.51, "interband_onset_eV": null, "reflectance_percent": {"450 nm": 88, "550 nm": 87, "633 nm": 87, "650 nm": 87}, "permittivity_at_633_nm": {"ε1": -40, "ε2": 23}, "interband_ε2": {"0.5 eV": 129, "0.75 eV": 113, "1 eV": 73, "1.25 eV": 53, "1.5 eV": 46, "2 eV": 21, "3 eV": 5.8, "5 eV": 1.6}, "plasmonic_quality_−ε1/ε2_at_633_nm": 1.7, "colour_CIELAB": {"L*": 95, "a*": 0, "b*": 0, "C*": 0}, "sunlight_absorbed_by_an_opaque_piece_percent": 14, "daylight_through_a_10_nm_film_percent": 13, "width_of_hyperbolic_range_eV": 0.0, "absorption_of_a_small_sphere_in_water_um2_per_um3": {"400 to 700 nm": 4.2, "700 to 1350 nm": 1.3}, "mean_interband_ε2_from_800_to_2500_nm": 79}, "ground_state": {"method": "r²SCAN", "program": "dft", "energy_above_hull_meV_per_atom": 135, "magnetic_order": "none"}, "notes_on_the_results": {"notes": ["The free electrons' plasma energy is 7.69 eV (8.5 along a, 5.7 along b and 8.5 along c). The plasmon is given for light polarised along a, where the crystal conducts best. With the transitions between bands, the lowest plasmon lies at 11.51 eV, where that polarisation's ε₁ rises through zero and ε₂, with the free electrons' part, is 0.37.", "For light polarised along a, the ε₂ of the transitions between bands is already over 1 at 0.3 eV, the lowest energy that is looked at, so no onset is given. A clear window, in which it stays under 1 just above the plasmon, is looked for only where the plasmon lies under 5 eV.", "At 633 nm, by axis, ε is −43 + 17i along a, −33 + 38i along b and −44 + 15i along c. Depending on the polarisation, it reflects 90% along a, 79% along b and 91% along c, a contrast of 12 points.", "The absorption of a small sphere of it in water has no strong, clear peak between 0.5 and 5 eV, but rises to 142 μm² per μm³ by 5 eV. The sphere's plasmon needs ε₁ near −3.5 and a small ε₂."]}, "run_times": {"this_property": ["r²SCAN single point with independent-particle optics (6 atoms, 400 k-points, 200-point k-mesh for the optics, 88 bands, k·p interpolation between the k-points): 67 s on 4 vCPUs (AMD EPYC)."]}}